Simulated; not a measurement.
{"material": "amorphous B₄₅N₄₀H₁₅ at 2.411 g/cm³", "nominal_atomic_percent": {"B": 45.0, "H": 15.0, "N": 40.0}, "how_its_cells_were_made": "Learned potentials (NEPs) cooled 6 melts of about 112 atoms (starting temperature 4000 K) at 8.8 to 140 K/ps, at the stated density. Of several coolings of each, the amorphous one of lowest energy was annealed by the learned potential PET-MAD. The amorphous ones were 5 from NEP89. VASP, in r²SCAN+rVV10 without spin, then relaxed each glass's atoms at 0 K. Springs hindered gas molecules from forming while it was hot. The density is an input. So fast a quench leaves far more dangling bonds than a real film has, and the composition may really crystallise or unmix.", "remarks": ["Some of these results are doubtful; see the notes after them."], "cell": "Number 2 of 5. One cell's values scatter about the glass's.", "atoms_in_the_cell": {"B": 50, "H": 16, "N": 44}, "structure": {"method": "A learned potential's quench, last relaxed in r²SCAN+rVV10 by our DFT code.", "cubic_cell_side_angstrom": 9.313, "positions_angstrom": {"B": [[2.01, 3.3, 5.21], [8.91, 3.0, 8.3], [3.88, 5.6, 7.34], [1.62, 2.02, 0.17], [6.56, 7.04, 2.75], [7.01, 3.46, 5.56], [2.55, 3.52, 7.82], [8.41, 4.76, 3.82], [4.23, 1.29, 0.84], [2.0, 3.47, 1.03], [4.63, 3.45, 4.59], [8.87, 9.08, 6.33], [4.7, 2.63, 2.23], [8.1, 1.62, 7.79], [1.0, 7.45, 0.09], [5.04, 3.38, 7.29], [3.0, 1.09, 5.31], [5.76, 3.54, 0.23], [2.56, 7.98, 4.76], [6.43, 5.38, 7.4], [6.74, 5.99, 0.49], [3.8, 0.12, 3.14], [2.69, 8.84, 0.14], [7.56, 2.54, 3.28], [5.42, 0.3, 0.08], [1.55, 5.25, 6.68], [8.62, 1.29, 1.32], [7.57, 3.29, 7.25], [3.61, 1.34, 7.9], [6.46, 1.47, 8.24], [2.18, 8.66, 7.09], [7.1, 0.16, 3.02], [2.0, 5.2, 0.71], [6.11, 1.43, 5.03], [5.67, 4.75, 2.43], [2.38, 7.04, 2.32], [7.94, 7.43, 8.07], [2.8, 4.81, 2.77], [1.13, 1.69, 6.96], [8.58, 5.31, 6.14], [2.67, 2.27, 3.16], [0.31, 0.06, 8.74], [0.13, 5.19, 8.66], [8.69, 3.85, 1.45], [7.9, 8.2, 1.07], [0.65, 1.3, 4.63], [5.26, 9.08, 6.85], [3.71, 6.95, 6.39], [6.16, 8.21, 4.87], [2.38, 5.52, 4.19]], "H": [[9.2, 5.75, 2.14], [3.67, 8.15, 0.01], [6.1, 7.18, 5.43], [4.29, 6.81, 5.35], [4.24, 8.46, 2.61], [6.51, 1.05, 0.18], [1.13, 0.82, 2.57], [5.85, 8.52, 0.21], [5.5, 5.88, 4.14], [9.08, 8.72, 4.25], [7.8, 7.35, 5.99], [4.35, 4.52, 5.05], [4.85, 7.92, 7.03], [0.61, 2.29, 2.84], [0.17, 6.37, 4.59], [1.19, 8.75, 1.8]], "N": [[3.09, 9.29, 4.39], [8.72, 8.14, 9.15], [5.86, 5.91, 3.2], [7.74, 3.57, 4.24], [0.97, 2.29, 5.58], [2.64, 4.95, 7.59], [3.73, 2.78, 7.61], [7.3, 4.66, 6.45], [0.49, 1.04, 0.54], [0.24, 5.41, 7.17], [3.18, 2.52, 4.66], [3.82, 1.39, 2.5], [6.64, 8.23, 3.56], [1.82, 8.08, 1.38], [6.24, 2.99, 8.19], [2.84, 5.82, 1.73], [2.96, 1.05, 9.31], [1.21, 1.57, 3.26], [5.79, 0.1, 5.58], [2.43, 7.63, 6.16], [8.16, 7.92, 6.74], [7.92, 0.1, 1.84], [5.63, 2.77, 5.56], [1.26, 2.69, 8.02], [2.46, 3.49, 2.37], [8.23, 2.55, 1.96], [2.24, 6.98, 3.79], [6.85, 1.37, 3.76], [6.08, 4.77, 0.98], [7.02, 6.32, 8.38], [1.61, 8.49, 8.42], [8.69, 5.78, 4.8], [5.08, 3.61, 3.13], [7.14, 7.03, 1.44], [5.09, 0.68, 7.91], [2.59, 0.76, 6.75], [8.86, 4.86, 2.46], [0.97, 6.03, 0.14], [9.28, 0.73, 7.36], [8.88, 4.06, 0.03], [5.1, 4.88, 7.4], [1.89, 4.76, 5.29], [4.83, 2.69, 0.86], [9.31, 0.07, 4.99]]}}, "density": {"method": "It's an input.", "g_per_cm3": 2.41}, "pressure": {"method": "The static pressure at that density, in r²SCAN+rVV10 by our DFT code.", "known_error": "It was within 1.5 GPa of VASP's in 19 films. It depends on the quench, and isn't a prediction of a deposited film's stress.", "gpa": 3.8}, "thermal_conductivity": {"method": "Calculated by the harmonic theory of Allen and Feldman, in r²SCAN+rVV10 without spin, by our plane-wave PAW DFT code. That relaxed the cell's atoms again at its volume, to 0.003 eV/Å, and found its force constants by perturbation theory, at 500 eV and the k-point (¼, ¼, ¼). They were interpolated to 4×4×4 wavevectors, with the long-ranged forces of the Born charges. A mode's diffusivity sums its couplings to the others by the heat flux, and we gave that sum's delta function a Gaussian's standard deviation of 2.4 meV, which is four spacings of the lower half of the modes. The modes have Bose–Einstein statistics, and the structure is frozen at every temperature. Anharmonicity, the long free paths of sound waves, any electrons' heat and a film's interfaces are left out.", "known_error": "It failed its check, and can read far too low. For 17 films of silicon nitride, silicon and carbon at room temperature, it gave a median 0.7 of the measured value, and 0.4 to 1.0 for eight in ten. It told them apart no better than one constant does. Hydrogenated silicon came out at a third of the measured value, and a bulk diamond-like carbon at under a tenth. Three carbon films read 0.8 to 1.5 at room temperature, and 0.4 to 0.9 at 100 K.", "cautions": ["Some of these results are doubtful; see the notes after them."], "at_300_k_w_per_m_k": 1.55, "along_x_y_and_z_at_300_k_w_per_m_k": [1.2, 1.75, 1.69], "by_temperature_w_per_m_k": {"100 K": 0.429, "150 K": 0.746, "200 K": 1.05, "250 K": 1.32, "300 K": 1.55, "400 K": 1.89, "500 K": 2.12, "600 K": 2.28}, "notes_on_the_results": {"cautions": ["In this cell, halving or doubling the Gaussian changes the value at 100 K by 15%."]}}, "dielectric_response": {"method": "Perturbation theory in r²SCAN+rVV10 by our DFT code, on a shifted 2×2×2 mesh, with the ions' part from the harmonic modes at Γ. One soft mode can dominate that part in a cell.", "known_error": "These weren't checked against measurements, and defect levels in a quenched cell's gap can inflate them. In 16 cells the electronic constant was a median 7% above that of a method in VASP, and the static one 11%.", "electronic_dielectric_constant": 4.82, "static_dielectric_constant": 7.77, "mean_born_charges_e": {"B": 1.82, "H": 0.01, "N": -2.07}}, "notes_on_the_results": {"remarks": ["1 of the 6 melts ended with crystallites or stacked layers, and is left out."]}, "run_times": ["r²SCAN+rVV10 relaxation, perturbation theory with a field and Allen–Feldman sums in our DFT code (110 atoms): 440 s on 16 vCPUs (AMD EPYC)."]}